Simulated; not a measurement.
{"material": "amorphous Y₀.₈Si₀.₂O₁.₆ on monolayer WS₂", "family": "amorphous insulators on monolayer channels", "design": {"channel": "WS2", "host": "Y", "guest": "Si", "share": 0.2, "nitrogen": 0}, "what": "band alignment of amorphous Y₀.₈Si₀.₂O₁.₆ and monolayer WS₂, as the mean of 16 stacks", "method": "A stack is periodic, with one perfect trigonal prismatic sheet of 12 formula units between the two faces of a film of the insulator. The film was melted and quenched alone by the learned potential PET-MAD, with every mass set to 25 u, and four hydrogens on each face, which extra anions balance (two H₂O in an oxide). Restraints kept it within 21 Å, the anions apart, and each hydrogen on an anion near its face. That potential, with D3's dispersion, laid the sheet on the film and set the stack's height. Then r²SCAN+rVV10 relaxed its atoms for up to about eight steps at Γ, and r²SCAN at one other k-point lined up the sheet and the film's middle by the potentials at their atoms. The insulator's edges are medians over 6 cells of the glass alone, which PET-MAD quenched and r²SCAN relaxed. They are from PBE0 with 1/ε∞ of exact exchange, in one snapshot of PET-MAD's zero-point and 300 K vibrations. The sheet is cut from the 2H crystal, as r²SCAN+rVV10 relaxes that. Its edges are the free sheet's in HSE06, each moved as spin–orbit coupling moves r²SCAN's. The code is our DFT code, but for the crystal, the spin–orbit shifts and the glass's ε∞, which are VASP's. The optical permittivity is from r²SCAN in VASP.", "check_against_measurements": {"summary": "This method failed its check, against 20 barriers for holes by photoemission on MoS₂ and WS₂ of one or more layers. A change of insulator was 1.31 eV off (root mean square), where 0.5 was allowed and predicting no change gives 1.28. The values were 1.0 eV off, and the worst, one each of TiO₂ and ZnO, 2.5 eV. Three changes of channel on silica were 0.95 eV off, against 0.57. Six conduction edges by internal photoemission were from 0.4 eV too low to 1.4 eV too high. These figures are from before hydrogen was tethered to the anions in the melt. The channel's gap, which the barrier for electrons subtracts, is unchecked, as are the density, the permittivity and the bonds.", "properties": {}}, "caveats": ["The barriers rest on the dipoles of the film's faces, which the potential and the assumed amount of hydrogen set, and the standard errors leave that out. The potential feels no long-range field, and nothing keeps a film unpolarised. So a stack's barriers are for the film's middle, between faces whose own can differ by 2 eV. An insulator that is grown on a sheet may meet it quite differently, and its screening of the sheet's gap isn't included.", "A stack has a gap if r²SCAN gives it over 0.3 eV at its one k-point. The others are averaged in, and the mean is unsound if they are the majority.", "By our own rule, a cell is partly crystallised if its cations' strongest Bragg peak is over half a perfect crystal's. Glassy ones have 0.15 to 0.4 of it, and some lie between.", "The hybrid's gaps of these glasses can miss those of real films by about 2 eV either way. Silica's is 9.9 eV against a measured 8.9 (Afanas'ev and Stesmans, 2000).", "The quick quench leaves defects in some films, such as molecules of water, or silicon with under four anions."], "against_photoemission": "This very pair wasn't compared. In the check's Y₂O₃ on monolayer WS₂, the barrier for holes is 1.40 eV below one group's measured value. This design may miss by another amount.", "percent_of_stacks_with_a_gap": 100.0, "channel_gap_ev": 2.09, "values": {"electron_barrier_ev": 3.107, "hole_barrier_ev": 1.074, "insulator_gap_ev": 6.271, "density_g_cm3": 4.62, "optical_permittivity": 3.504}, "standard_errors_of_sampling": {"electron_barrier_ev": 0.153, "hole_barrier_ev": 0.12, "insulator_gap_ev": 0.09, "density_g_cm3": 0.052, "optical_permittivity": 0.036}, "standard_deviation_between_stacks_ev": 0.379, "with_the_glass_edges_from": {"r2scan": {"electron_barrier_ev": 2.386, "hole_barrier_ev": -0.116}, "hse06": {"electron_barrier_ev": 2.673, "hole_barrier_ev": 0.615}, "dielectric_dependent_pbe0_at_rest": {"electron_barrier_ev": 3.129, "hole_barrier_ev": 1.203}}, "partly_crystallised_but_counted_with_the_rest": {"stacks": "0 of 16", "cells_of_the_glass": "0 of 6"}, "estimate_for_four_sheets": {"how": "No such stack was calculated. Four free sheets' edges are placed by the potentials at their outermost sheet's atoms, in the monolayer's line-up. They are from a 6×6 k-mesh, which can widen the gap by about 0.1 eV.", "electron_barrier_ev": 3.142, "hole_barrier_ev": 1.455, "channel_gap_ev": 1.674}, "definitions": "The barrier for holes is the channel's valence edge less the insulator's, and that for electrons is the insulator's conduction edge less the channel's. By our own rule, the glass's valence edge passes over one filled level for every 20 anions, which in oxides usually puts it 0.2 to 0.7 eV under the highest, and with nitrogen can put it further. Its conduction edge passes over up to as many empty levels that are spread over fewer than ten atoms.", "run_times": ["r²SCAN and HSE06 on the channel in our DFT code, 2 runs (3 to 12 atoms): 22 to 28 s each on 16 vCPUs (AMD EPYC, Intel Xeon).", "melt, quench and vibrations of the glass with PET-MAD, 6 runs (104 atoms): 2,905 to 3,006 s each on 4 vCPUs (AMD EPYC).", "r²SCAN relaxation of the glass in our DFT code, 6 runs (104 atoms): 149 to 583 s each on 16 vCPUs (AMD EPYC, Intel Xeon).", "levels of the glass in our DFT code, once with HSE06 and twice with dielectric-dependent PBE0, 6 runs (104 atoms): 224 to 432 s each on 16 vCPUs (AMD EPYC, Intel Xeon).", "melt and quench of the film with PET-MAD, 16 runs (129 atoms): 1,151 to 1,477 s each on 4 vCPUs (AMD EPYC, Intel Xeon).", "relaxation of the sheet on the film with PET-MAD and D3, 16 runs (165 atoms): 363 to 841 s each on 4 vCPUs (AMD EPYC).", "r²SCAN+rVV10 relaxation of the stack in our DFT code, 16 runs (165 atoms): 59 to 158 s each on 16 vCPUs (AMD EPYC, Intel Xeon)."]}